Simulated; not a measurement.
{"formula": "V12Co", "space_group": "R-3m", "property": "Bader charges", "method": {"name": "r²SCAN, with Bader's analysis of the density", "program": "our DFT code", "known_error": "In our tests on over 100 crystals, our DFT code's and VASP's mean charges of an element differed by 0.01 e in the median, and by about 0.3 e at most, in perchlorates, where our DFT code's match a calculation with all the electrons."}, "notes": ["Sites are numbered by element in the order of the structure's list, and are given only where an element's atoms differ by 0.05 e or more.", "A Bader charge is not an oxidation state: in a salt it's usually smaller, and in an alloy it also counts how the atoms share the space.", "Our own script averages the atoms' charges, and gives any maximum of the density on a bond between two like atoms of a non-metal or metalloid to those atoms.", "Electrons between the atoms, as in an electride, count as an atom's unless the density has a maximum there.", "The remaining notes are on the crystal's structure and ground state.", "r²SCAN puts the magnetic metals Cr, Fe and Co too low in energy beside many of their compounds, so one that has been made can seem unstable, most of all where that element is among its competing phases.", "r²SCAN can give a metal moments that are too large, or that the real one lacks, and can choose the wrong order."], "structure": {"cell": {"a": 4.809, "c": 26.233}, "sites": [["V", "6c", 0, 0, 0.1673], ["V", "6c", 0, 0, 0.3505], ["V", "6c", 0, 0, 0.4564], ["V", "18h", 0.165, 0.835, 0.7417], ["Co", "3a", 0, 0, 0]], "relaxed_in": "r²SCAN", "starting_structure": "a calculated one from the Open Quantum Materials Database"}, "values": {"mean_charges_e": {"V": 0.13, "Co": -1.51}, "charges_of_unlike_sites_e": {"V1": 0.33, "V2": 0.64, "V3": 0.17, "V4": -0.13}, "mean_basin_volumes_Å3": {"V": 13.2, "Co": 16.1}}, "ground_state": {"method": "r²SCAN", "program": "our DFT code", "energy_above_hull_meV_per_atom": 101, "magnetic_order": "ferrimagnetic"}, "run_times": {"this_property": ["Our DFT code, r²SCAN single point with Bader charges (13 atoms, 500 k-points, spin-polarised): 22 s on 16 vCPUs (AMD EPYC)."]}}